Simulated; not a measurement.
{"formula": "MoPd12Ga3", "space_group": "P4/mmm", "property": "Bader charges", "method": {"name": "r²SCAN, with Bader's analysis of the density", "program": "our DFT code", "known_error": "In our tests on over 100 crystals, our DFT code's and VASP's mean charges of an element differed by 0.01 e in the median, and by about 0.3 e at most, in perchlorates, where our DFT code's match a calculation with all the electrons."}, "notes": ["Sites are numbered by element in the order of the structure's list, and are given only where an element's atoms differ by 0.05 e or more.", "A Bader charge is not an oxidation state: in a salt it's usually smaller, and in an alloy it also counts how the atoms share the space.", "Our own script averages the atoms' charges, and gives any maximum of the density on a bond between two like atoms of a non-metal or metalloid to those atoms.", "Electrons between the atoms, as in an electride, count as an atom's unless the density has a maximum there."], "caution": "The crystal's structure or ground state is in some doubt; see the notes after the results.", "structure": {"cell": {"a": 3.885, "c": 15.605}, "sites": [["Mo", "1a", 0, 0, 0], ["Pd", "1c", 0.5, 0.5, 0], ["Pd", "1d", 0.5, 0.5, 0.5], ["Pd", "2h", 0.5, 0.5, 0.2481], ["Pd", "4i", 0, 0.5, 0.1223], ["Pd", "4i", 0, 0.5, 0.3751], ["Ga", "1b", 0, 0, 0.5], ["Ga", "2g", 0, 0, 0.2586]], "relaxed_in": "r²SCAN", "starting_structure": "a calculated one from the Alexandria database"}, "values": {"mean_charges_e": {"Mo": 1.09, "Pd": -0.26, "Ga": 0.67}, "charges_of_unlike_sites_e": {"Pd1": -0.3, "Pd2": -0.24, "Pd3": -0.25, "Pd4": -0.26, "Pd5": -0.26}, "mean_basin_volumes_Å3": {"Mo": 13.2, "Pd": 15.5, "Ga": 12.1}}, "ground_state": {"method": "r²SCAN", "program": "our DFT code", "energy_above_hull_meV_per_atom": 38, "magnetic_order": "ferromagnetic", "kind_of_order_is_decided_in_this_method": false}, "notes_on_the_results": {"notes": ["The remaining notes are on the crystal's structure and ground state.", "The magnetic order is undecided, since the lowest states are too close to rank with confidence. DFT often gives a metal weak moments that the real one lacks, so this one's may not be real."]}, "run_times": {"this_property": ["Our DFT code, r²SCAN single point with Bader charges (16 atoms, 1,152 k-points, spin-polarised): 2.4 min on 16 vCPUs (Intel Xeon)."]}}